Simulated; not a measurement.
{"series": "Ru(dmbd)* → Ru(CH3C(CH)C(CH2)CH3)* + H* (dmbd is 2,3-dimethylbutadiene, C6H10) on CsCl-type RuSi(110)", "what_changes": "the layer that covers the face", "about": "These values are gathered from the members' own records, and the series may have further members that aren't given here. A pair of members is compared in the methods that have both. The methods disagree on it if two put it in opposite orders, each by more than any stated margin, and it's otherwise too close to tell if one is within that margin. Signs are counted likewise. A percentage is null where the mean size is within the margin. Agreement between methods doesn't show that they're right.", "quantities": [{"quantity": "the top above the reactants, in eV", "methods_and_checks": ["Plane-wave PAW DFT. rev-vdW-DF2 made the structures and vibrations, from starts that learned potentials proposed, and r²SCAN+rVV10, optB88-vdW and RPBE are single points on those structures. optB88-vdW is close kin to rev-vdW-DF2, so their agreement shows little. RPBE has no dispersion, so it binds large fragments too weakly, to the slab and to each other. A star marks what is adsorbed. Energies are electronic, with no zero-point energy unless they say so. PET-MAD ran with D3 dispersion. A covered cell keeps its whole layer, and no barrier to getting through that is counted. Against 15 barriers of small molecules on Ru, Rh, Ir and NiAl, derived from measurements (three are those of functionals that match molecular beams, one of them RPBE), the mean absolute error was 0.41 eV (46% of the mean size) in rev-vdW-DF2, 0.50 (55%) in r²SCAN+rVV10, 0.35 (39%) in optB88-vdW and 0.16 (18%) in RPBE. On average rev-vdW-DF2 put the 7 from the gas 0.56 eV (77%) too low, the 5 splittings on the surface 0.29 eV (31%) too low and the 3 recombinations 0.28 eV (22%) too high. In rev-vdW-DF2, 29 differences between them of over 0.2 eV (0.87 on average) were 58% off, and 86% had the right sign. So rev-vdW-DF2 missed our pass mark (0.2 eV and 25%, with differences under 50% off and 85% right in sign). RPBE met it. Trends between faces are barely tested. No measured case had a halogen, a precursor or a large ligand, or was on Mo or a silicide. That check is of clean faces. Among spectators only two values were checked, water's binding among O on Ru and CO's barrier to burning among O on Rh (with 0.44 of a layer, against the measured 0.5), and the mean absolute error was 0.18 eV (20% of the mean size) in rev-vdW-DF2, 0.33 (37%) in r²SCAN+rVV10, 0.18 (21%) in optB88-vdW and 0.27 (30%) in RPBE. These are too few for a pass."], "members": [{"member": "none", "rev-vdW-DF2": 1.06, "r²SCAN+rVV10": 1.11, "optB88-vdW": 1.21, "RPBE": 1.26}, {"member": "Si*, 14 in the cell, or 14.4 a nm²", "note": "Its own record lists doubts. ", "r²SCAN+rVV10": 1.92, "optB88-vdW": 2.06, "RPBE": 1.99}]}]}